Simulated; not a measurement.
{"formula": "Bi2S3", "space_group": "Pnma", "property": "how the gap and the moments change with volume and pressure", "method": {"name": "a calculation under pressure, starting from the crystal as relaxed in RPBE", "program": "our DFT code", "run_in": "RPBE", "as_run": ["Our DFT code calculated the response to pressure, in RPBE."], "in_general": "The crystal is held at 2% less and more volume, or 1% if its gap is narrow, with its shape and atoms relaxed, in the ground state's own method and magnetic order. The gap is that method's own, and not a hybrid's. No slope counts where the two sides differ widely, as when another band edge or spin state takes over. Our DFT code or VASP gives each cell's forces, stress, moments and levels. Our DFT code relaxes the atoms, and our own scripts do so for VASP, whose stress they correct for its cutoff. They also choose the cells and take differences."}, "notes": ["Our DFT code calculated the response to pressure, in RPBE.", "These calculations were built for searches that have targets. A number that is said to meet or count for no target, or not to be judged, is one that we don't rely on."], "caution": "Some of these results are doubtful; see the notes after them.", "values": {"gap's_slope_with_the_logarithm_of_the_volume_in_eV": 0.14, "gap's_slope_with_pressure_in_meV_per_GPa": null, "least_direct_gap's_slope_with_the_logarithm_of_the_volume_in_eV": 0.3, "growth_of_the_moments_for_1%_more_volume_in_%": null, "bulk_modulus_under_hydrostatic_pressure_in_GPa": null}, "structure": {"cell": {"a": 15.771, "b": 4.073, "c": 10.956}, "sites": [["Bi", "4c", 0.0338, 0.25, 0.1573], ["Bi", "4c", 0.387, 0.25, 0.9628], ["S", "4c", 0.034, 0.25, 0.6402], ["S", "4c", 0.1704, 0.25, 0.3168], ["S", "4c", 0.3956, 0.25, 0.5333]], "relaxed_in": "RPBE", "starting_structure": "a measured one from the Crystallography Open Database"}, "notes_on_the_results": {"notes": ["Under pressure: with 2% less and more volume (steps of 0.02 in ln V), and the shape and atoms relaxed, the pressure changes by +0.05 and −0.03 GPa, which is a bulk modulus of 2.1 GPa. Each 1% of volume changes a by 1.13%, b by 0.03% and c by −0.16%. Since layers, chains and molecules are too easily squeezed without dispersion forces, that modulus can't be trusted, and nor can a slope per GPa, so neither counts for a target.", "The RPBE gap changes by −3 meV when squeezed and by +3 meV when stretched, so dE/d ln V is 0.14 eV and dE/dP is −68.7 meV per GPa.", "The least direct gap changes by −7 meV when squeezed and by +5 meV when stretched, so its dE/d ln V is 0.30 eV and its dE/dP is −144.9 meV per GPa."], "on_the_method": {"caveats": ["Its layers, chains or molecules are all but unbound in this functional, so its volume probably depends on where the relaxation stopped."]}}, "run_times": {"this_calculation": ["Our DFT code, RPBE relaxation in a fixed cell, 6 runs (20 atoms, 60 k-points): from 19 s (3 steps) to 2.3 min (6 steps) on 16 vCPUs (Intel Xeon), summing to 5.5 min.", "Our DFT code, RPBE single point with band energies, 3 runs (20 atoms, 16 k-points, bands at 53 k-points): 15 to 31 s each on 16 vCPUs (Intel Xeon), summing to 75 s.", "Together these used 1.8 vCPU-hours."]}}